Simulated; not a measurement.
{"formula": "NaPO3NH3", "space_group": "P6_3", "property": "band gap", "method": {"name": "HSE06, without phonons or spin–orbit coupling, but for the values that name the coupling", "program": "dft"}, "values": {"band_gap_eV": 7.06, "gap_type": "direct", "valence_top_at": "Γ", "conduction_bottom_at": "Γ", "least_direct_gap_eV": 7.06, "band_gap_with_spin_orbit_eV": 7.06}, "structure": {"cell": {"a": 5.743, "c": 5.995}, "sites": [["Na", "2a", 0, 0, 0], ["P", "2b", "1/3", "2/3", 0.1901], ["O", "6c", 0.1495, 0.3739, 0.2485], ["N", "2b", "1/3", "2/3", 0.8923], ["H", "6c", 0.1549, 0.6473, 0.8314]], "relaxed_in": "r²SCAN", "starting_structure": "a calculated one from the Materials Project"}, "ground_state": {"method": "r²SCAN", "program": "dft", "energy_above_hull_meV_per_atom": 0, "band_gap_eV": 5.9, "magnetic_order": "none"}, "notes_on_the_results": {"notes": ["Spin–orbit coupling doesn't change the gap in r²SCAN on this structure, and so is taken not to change HSE06's."], "on_the_method": {"known_error": "In our tests on 19 crystals other than halides to which it gave over 6 eV, HSE06 missed the measured gap, mostly an edge of absorption, by 0.65 eV on average, and was usually too narrow."}}, "run_times": {"this_property": ["HSE06 single point with band energies (18 atoms, 4×4×4 k-mesh, bands at 2 k-points): 28 s on 16 vCPUs (AMD EPYC).", "r²SCAN+SOC single point with band energies (18 atoms, 4×4×4 k-mesh, with a search for the band edges over many further k-points): 17 s on 16 vCPUs (AMD EPYC).", "Together these used 12 vCPU-minutes.", "Of these, the runs added for a study of the band edges with spin–orbit coupling (methods run: r²SCAN+SOC) used 4.5 vCPU-minutes.", "A calculation may also rest on runs that weren't added for it."]}}